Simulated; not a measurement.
{"step": "Cu(acac)2* → Cu(acac)* + acac*", "abbreviations": {"acac": "acetylacetonate, C5H7O2"}, "face": "η₂-CuAl(001)", "about": "Part of a network of reactions for the thermal atomic layer deposition of CuAl on itself. The slab was cut from the crystal at rev-vdW-DF2's lattice (a = 12.064, b = 4.085, c = 6.914 Å), and is 11.3 Å thick, with its lowest 70% of atoms held and Al and Cu outermost. That cell is monoclinic, with β = 124.9°. In rev-vdW-DF2 it had the lowest surface energy of 43 endings of 6 low-index faces that aren't polar, each in its smallest cell, at chemical potentials midway between those of the film's equilibria with its two neighbouring solids. In rev-vdW-DF2's tests of this slab with Cl, CO and an adatom, a finer k-mesh than the energies' moved an energy of adsorption by up to 0.02 eV (1.6%), a wider cell (where the site was the same) by 0.01 eV (1.1%), and more held layers by 0.05 eV (3.6%), where the percentages are of those energies' mean size. The film is taken to be this form of the crystal, though it may grow in another, or be amorphous.", "method": "Plane-wave PAW DFT in our DFT code. rev-vdW-DF2 made the structures and vibrations, from starts that learned potentials proposed, and r²SCAN+rVV10, optB88-vdW and RPBE are single points on those structures. optB88-vdW is close kin to rev-vdW-DF2, so their agreement shows little, and RPBE has no dispersion, so it binds large fragments too weakly. A star marks what is adsorbed. Each fragment is alone in its cell on a clean face, where a film that grows is crowded and rough. Energies are electronic, with no zero-point energy unless they say so. The slab is Al72Cu66, with its lowest 96 atoms held, in a cell of 1.48 nm² by 30 Å, with a dipole correction. Its k-mesh is 2×2 shifted for structures and 3×3 shifted for energies, which are extrapolated from a Gaussian smearing of 0.2 eV. Each energy had a search for lower electronic states. rev-vdW-DF2's also tested for a magnet, and the other methods have spin only where it found one. Wavenumbers are with the slab held still, so by the reduced mass the stretch of a bond to one of its atoms is too low, by up to about half where that atom is much the lighter. Reactants and products are each at their lowest found, and apart, from runs that aren't among those timed here. For a metal complex that any cycle doses, a whole silane, H2, O2, O3 and N2O, that is only among the forms in which it lands from the gas. Free molecules and solids were relaxed in rev-vdW-DF2 too, in cells and meshes of their own, and each method has one cutoff for them and the slab. Atoms count as bonded within 1.22 times the sum of their covalent radii plus 0.1 Å, and hollows of different stacking aren't told apart.", "search": "The learned potential PET-MAD began 32 scans, and refined the lowest, which it also tried at 24 other places. Another learned potential climbed from 32 copies of the lowest tops. DFT tried 3 of the lowest paths, and a lower one may exist. Moves between sites and conformers are taken to be faster than the step. One calculator jumped between all these structures, which is the likely cause of any warning on its trajectory's energy.", "known_errors": ["Against 15 barriers of small molecules on Ru, Rh, Ir and NiAl, derived from measurements (three are those of functionals that match molecular beams, one of them RPBE), the mean absolute error was 0.41 eV (46% of the mean size) in rev-vdW-DF2, 0.50 (55%) in r²SCAN+rVV10, 0.35 (39%) in optB88-vdW and 0.16 (18%) in RPBE. On average rev-vdW-DF2 put the 7 from the gas 0.56 eV (77%) too low, the 5 splittings on the surface 0.29 eV (31%) too low and the 3 recombinations 0.28 eV (22%) too high. In rev-vdW-DF2, 29 differences between them of over 0.2 eV (0.87 on average) were 58% off, and 86% had the right sign. So rev-vdW-DF2 missed our pass mark (0.2 eV and 25%, with differences under 50% off and 85% right in sign). RPBE met it. Trends between faces are barely tested. No measured case had a halogen, a precursor or a large ligand, or was on Mo or a silicide.", "In all 26 whole reactions that were checked against tabulated enthalpies (of metal halides, carbonyls and RuO₄), all four methods put the way from the gaseous precursor to the film too far uphill, by a mean 1.6 to 1.9 eV a molecule (47% to 57% of the mean size). Their spread doesn't show this error, and how it's shared among the steps is unknown.", "A random 162 steps were searched again on PET-MAD alone, about three times as hard and from another seed. In rev-vdW-DF2 its top was over 0.1 eV lower (about 14% of a typical barrier) in 24, and that much higher in 11. Only 10 of the lower ones were converged saddles that lead to the products, and those were at most 0.5 eV lower.", "As a test of the program alone, VASP made r²SCAN+rVV10 single points on the same structures for 1099 steps of smaller fragments without spin. Its barriers differed from our DFT code's by a mean 0.004 eV (0.6% of their mean size), and by at most 0.03."], "outcome": "The top is a saddle that was converged on DFT's forces, with a negative curvature along its mode. DFT relaxations from its two sides gave the structures before and after it. Those could stop at 0.05 eV/Å, so either may be a shelf and no true minimum.", "top_above_the_reactants_eV": {"rev-vdW-DF2": 0.3, "r²SCAN+rVV10": 0.41, "optB88-vdW": 0.28, "RPBE": -0.05, "range": "0.46 eV, 177% of their mean size (0.13 eV without RPBE)"}, "top_above_the_free_molecule_eV": {"rev-vdW-DF2": -4.11, "r²SCAN+rVV10": -4.16, "optB88-vdW": -4.42, "RPBE": -2.34, "range": "2.08 eV, 55% of their mean size (0.31 eV without RPBE)", "signs": "agree"}, "reaction_energy_eV": {"rev-vdW-DF2": -1.12, "r²SCAN+rVV10": -0.99, "optB88-vdW": -1.19, "RPBE": -0.93, "range": "0.26 eV, 25% of their mean size (0.20 eV without RPBE)", "signs": "agree"}, "rates": {"about": "By transition-state theory, at kT/h over the highest in free energy of the top and the two sides, with no tunnelling, diffusion or count of equivalent paths. Where two fragments meet, a constant is per site, and is to be multiplied by both coverages. The adsorbate's atoms vibrate harmonically on a rigid slab, with imaginary modes and those under 50 cm⁻¹ raised to that, which understates the entropy of what is loosely bound.", "°C": [200, 300, 400], "forward": {"rev-vdW-DF2_zero_point_change_to_the_top_eV": 0.01, "rev-vdW-DF2_prefactor_over_the_top_at_300_°C_per_s": "7.3e+12", "log10_rate_constant_per_s": {"rev-vdW-DF2": [9.5, 10.1, 10.6], "r²SCAN+rVV10": [8.4, 9.2, 9.7], "optB88-vdW": [9.8, 10.3, 10.7], "RPBE": [13.0, 13.1, 13.1], "range": [4.6, 3.9, 3.4], "range_without_RPBE": [1.4, 1.1, 1.0]}}, "backward": {"rev-vdW-DF2_zero_point_change_to_the_top_eV": 0.0, "rev-vdW-DF2_prefactor_over_the_top_at_300_°C_per_s": "3.9e+14", "log10_rate_constant_per_s": {"rev-vdW-DF2": [-0.6, 2.1, 4.0], "r²SCAN+rVV10": [-0.4, 2.3, 4.2], "optB88-vdW": [-1.1, 1.7, 3.7], "RPBE": [4.8, 6.7, 8.0], "range": [5.9, 5.0, 4.3], "range_without_RPBE": [0.7, 0.6, 0.5]}}, "from_the_gas": {"about": "Of an ideal gas that is trapped at every collision, and then either leaves or takes this step, on 15 sites a nm².", "collisions_per_site_and_s_at_10_Pa": [5000.0, 4500.0, 4200.0], "log10_chance_per_collision": {"rev-vdW-DF2": [0.0, 0.0, 0.0], "r²SCAN+rVV10": [0.0, 0.0, 0.0], "optB88-vdW": [0.0, 0.0, 0.0], "RPBE": [0.0, 0.0, 0.0], "range": [0.0, 0.0, 0.0], "range_without_RPBE": [0.0, 0.0, 0.0]}}}, "in_rev-vdW-DF2": {"apart": {"Cu(acac)2*": "Cu to 3 Al and 2 Cu; O to 1 Al (×3)", "Cu(acac)*": "Cu to 3 Al and 2 Cu; C to 1 Al; O to 1 Al (×2)", "acac*": "O to 1 Al (×2)"}, "along_the_path": {"before": {"eV_against_the_top_on_the_structures_mesh": -0.31, "parting_Cu1–O21_Å": 2.18, "bonded": "Cu to 3 Al and 2 Cu; O to 1 Al (×3)"}, "top": {"eV_against_the_top_on_the_structures_mesh": 0.0, "parting_Cu1–O21_Å": 2.88, "bonded": "Cu to 1 Al and 1 Cu; O to 1 Al (×3)"}, "after": {"eV_against_the_top_on_the_structures_mesh": -0.28, "parting_Cu1–O21_Å": 4.19, "bonded": "Cu to 2 Al and 2 Cu; O to 1 Al (×3)"}}, "at_the_top": {"bonds_to_the_slab_Å": {"Cu1–Cu(s)": [2.32], "Cu1–Al(s)": [2.42], "O7–Al(s)": [1.82], "O21–Al(s)": [1.82], "O29–Al(s)": [1.82]}, "own_bonds_Å": {"C2–C6": 1.5, "C6–O7": 1.3, "C6–C8": 1.39, "C8–C10": 1.43, "C10–C11": 1.51, "Cu1–O15": 1.9, "C10–O15": 1.27, "C16–C20": 1.5, "C20–O21": 1.3, "C20–C22": 1.4, "C22–C24": 1.4, "C24–C25": 1.5, "C24–O29": 1.29}, "bader_charge_e": -1.84, "bader_charges_e": {"Cu1": 0.16, "C2": -0.0, "C6": 0.73, "O7": -1.36, "C8": -0.05, "C10": 0.83, "C11": 0.01, "O15": -1.15, "C16": 0.01, "C20": 0.73, "O21": -1.35, "C22": -0.03, "C24": 0.73, "C25": 0.01, "O29": -1.36}, "work_function_eV": {"clean": 4.1, "with_it": 3.14}, "d_band_centre_of_the_bonded_atoms_when_clean_eV": -3.42, "largest_move_of_a_slab_atom_Å": 0.33, "wavenumbers_cm-1": "45i 40 43 45 47 56 65 74 86 91 102 112 114 120 132 144 144 161 171 186 191 224 258 285 324 360 370 443 445 481 514 514 536 611 618 623 642 785 787 907 930 932 937 991 997 1006 1006 1008 1014 1016 1017 1181 1203 1225 1258 1336 1337 1339 1339 1356 1389 1398 1405 1408 1413 1420 1426 1427 1444 1468 1498 1516 1552 2896 2910 2928 2943 2965 2968 2978 3004 3038 3040 3043 3045 3099 3105", "structure_Å": "Cu1 0.00 0.00 1.69; C2 -4.74 1.42 3.23; H3 -5.40 0.58 2.98; H4 -4.90 2.20 2.45; H5 -5.00 1.84 4.21; C6 -3.31 0.98 3.15; O7 -2.96 0.37 2.05; C8 -2.44 1.23 4.20; H9 -2.90 1.71 5.06; C10 -1.04 0.97 4.35; C11 -0.40 1.40 5.66; H12 0.28 2.24 5.46; H13 -1.13 1.71 6.42; H14 0.21 0.57 6.05; O15 -0.24 0.43 3.53; C16 3.96 1.08 3.97; H17 4.77 1.54 3.39; H18 4.35 0.66 4.90; H19 3.24 1.88 4.21; C20 3.27 0.05 3.12; O21 2.82 0.49 1.98; C22 3.15 -1.28 3.53; H23 3.65 -1.56 4.46; C24 2.42 -2.27 2.88; C25 2.42 -3.69 3.35; H26 1.39 -4.00 3.60; H27 3.07 -3.84 4.22; H28 2.75 -4.35 2.52; O29 1.65 -1.99 1.87; Al(s) -0.26 1.52 -0.16; Cu(s) -0.92 -0.92 -0.23; Al(s) -2.93 0.56 0.25; Al(s) 3.34 0.59 0.24; Al(s) 1.15 -2.32 0.15"}}, "notes": ["Whatever has over nine atoms other than H is in a wider cell than the rest. Each energy is taken against its own cell's clean slab.", "In RPBE the top lies below the reactants or the products, so the barrier is only the rise to the higher of those."], "doubts": ["Some of these results are doubtful; see the notes after them."], "notes_on_the_results": {"doubts": ["On PET-MAD the molecule broke as it landed in 46 of 112 tries, so it probably also has a faster way to split than this one."]}, "run_times": ["a search for a fragment's poses with the learned potential PET-MAD (167 atoms): 2,694 s on 16 vCPUs (AMD EPYC).", "a search for a step's saddles with the learned potential PET-MAD (167 atoms): 3,464 s on 16 vCPUs (Intel Xeon).", "rev-vdW-DF2 search for a saddle and its ends in our DFT code, with the learned potential PET-MAD choosing the steps (167 atoms): 3,372 s on 16 vCPUs (Intel Xeon).", "rev-vdW-DF2 relaxation of a slab in our DFT code (138 atoms): 83 s on 16 vCPUs (AMD EPYC).", "rev-vdW-DF2 single point on a slab in our DFT code, with a search for lower electronic states, 3 runs (138 to 167 atoms): 58 to 1,537 s each on 16 vCPUs (AMD EPYC, Intel Xeon).", "r²SCAN+rVV10 single point on a slab in our DFT code, with a search for lower electronic states, 2 runs (138 to 167 atoms): 311 to 380 s each on 16 vCPUs (AMD EPYC).", "optB88-vdW single point on a slab in our DFT code, with a search for lower electronic states, 2 runs (138 to 167 atoms): 161 to 238 s each on 16 vCPUs (Intel Xeon).", "RPBE single point on a slab in our DFT code, with a search for lower electronic states, 2 runs (138 to 167 atoms): 94 to 166 s each on 16 vCPUs (AMD EPYC, Intel Xeon).", "searches for saddles and their ends with a learned potential, and not DFT (167 atoms): 27 s on one shared H100.", "rev-vdW-DF2 force constants of an adsorbate by finite differences in our DFT code, 5 runs (167 atoms): 1,120 to 4,347 s each on 16 vCPUs (AMD EPYC, Intel Xeon)."]}